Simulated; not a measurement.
{"formula": "Ag2B4O7", "space_group": "P-1", "property": "band gap", "method": {"name": "HSE06, without phonons or spin–orbit coupling, but for the values that name the coupling", "program": "dft", "known_error": "In our tests on 80 compounds of Cu or Ag, HSE06 missed the measured gap by 0.35 eV on average, and was usually too narrow."}, "notes": ["Coordinates of k are in the reciprocal axes of the conventional cell."], "values": {"band_gap_eV": 3.98, "gap_type": "direct", "valence_top_at": "Γ", "conduction_bottom_at": "Γ", "least_direct_gap_eV": 3.98, "band_gap_with_spin_orbit_eV": 3.94}, "structure": {"cell": {"a": 6.222, "b": 8.939, "c": 10.397, "alpha": 88.16, "beta": 74.96, "gamma": 78.23}, "sites": [["Ag", "2i", 0.0822, 0.1328, 0.0349], ["Ag", "2i", 0.1442, 0.5021, 0.0924], ["Ag", "2i", 0.2638, 0.9312, 0.4607], ["Ag", "2i", 0.3034, 0.617, 0.5299], ["B", "2i", 0.0136, 0.1395, 0.7383], ["B", "2i", 0.1183, 0.3047, 0.5521], ["B", "2i", 0.2841, 0.3043, 0.7475], ["B", "2i", 0.3223, 0.3018, 0.3207], ["B", "2i", 0.3578, 0.9176, 0.7288], ["B", "2i", 0.3944, 0.5508, 0.8094], ["B", "2i", 0.4028, 0.8378, 0.1554], ["B", "2i", 0.4881, 0.7685, 0.9074], ["O", "2i", 0.0394, 0.7759, 0.3793], ["O", "2i", 0.093, 0.2373, 0.8158], ["O", "2i", 0.1115, 0.345, 0.4238], ["O", "2i", 0.1808, 0.9139, 0.1793], ["O", "2i", 0.195, 0.007, 0.6782], ["O", "2i", 0.2635, 0.4437, 0.8239], ["O", "2i", 0.2749, 0.344, 0.6087], ["O", "2i", 0.2922, 0.2766, 0.191], ["O", "2i", 0.3349, 0.8985, 0.8621], ["O", "2i", 0.3688, 0.6368, 0.9216], ["O", "2i", 0.4617, 0.4255, 0.3109], ["O", "2i", 0.4574, 0.1614, 0.3637], ["O", "2i", 0.4646, 0.1974, 0.9702], ["O", "2i", 0.4945, 0.7997, 0.2618]], "relaxed_in": "r²SCAN", "starting_structure": "a calculated one from the Open Quantum Materials Database"}, "ground_state": {"method": "r²SCAN", "program": "dft", "energy_above_hull_meV_per_atom": 10, "band_gap_eV": 2.62, "magnetic_order": "none"}, "notes_on_the_results": {"notes": ["The valence bands are as high at a point near k = (0.28, −0.33, 0), to within 0.01 eV.", "The gap with spin–orbit coupling is HSE06's, less the 0.04 eV that the coupling takes from the gap in r²SCAN on this structure."]}, "run_times": {"this_property": ["HSE06 single point with band energies (52 atoms, 18 k-points, bands at 8 k-points): 53 s on 32 vCPUs (AMD EPYC).", "r²SCAN+SOC single point with band energies (52 atoms, 18 k-points, with a search for the band edges over many further k-points): 51 s on 16 vCPUs (AMD EPYC).", "Together these used 42 vCPU-minutes.", "Of these, the runs added for a study of the band edges with spin–orbit coupling (methods run: r²SCAN+SOC) used 14 vCPU-minutes.", "A calculation may also rest on runs that weren't added for it."]}}